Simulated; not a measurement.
{"formula": "Sr2AuRhO6", "space_group": "C2/m", "property": "magnetocrystalline anisotropy and orbital moments", "method": {"name": "r²SCAN with spin–orbit coupling, in the projected form, by second variation, and then self-consistently, without the spins' canting", "program": "dft", "known_error": "Our tests hardly cover such a crystal, and so don't give its error. r²SCAN has no unique form for spins that can tilt. On 60 random magnets with small cells, in the DFT code but with older PAW data and coarser k-meshes, the spin–orbit part in its multicollinear form, which we trust less, differed from the projected form's by a median of 21%, and had the other sign for 6."}, "notes": ["These values belong to the calculated collinear order, which may well not be the real one, and another order would have others.", "With 4d and 5d ions we have set three insulators against measurements, whose sizes are uncertain by a factor of two or three. For SrRu₂O₆ and NaOsO₃ r²SCAN gave the measured easy axis, but a smaller size, by up to about five times, or fifteen with canting left out. For (NH₄)₂ReF₆, with rubidium standing in for its ammonium, it gave about twice the size that a powder's susceptibility suggests, and the other sign.", "The anisotropy is for 0 K, and includes the dipolar energy. We haven't tested the orbital moments against measurements.", "An element's sites are numbered as they come in the structure.", "The remaining notes are on the crystal's structure and ground state.", "The magnetic orders were compared without spin–orbit coupling, which is strong on Rh, and can change which is lowest.", "r²SCAN can choose the wrong magnetic order, or give one to a crystal that really has none."], "caution": "The crystal's structure or ground state is in some doubt; see the notes after the results.", "values": {"anisotropy_constant_MJ_per_m3": 1.45, "anisotropy_energy_meV_per_magnetic_atom": 1.2, "easy_axis": "[−0.30 0 1]", "hard_axis": "[0.59 0 1]", "direction_is_clear_of_the_known_error": null, "orbital_moments_μB": {"spins along [−0.30 0 1]": {"Rh": 0.089, "O1": 0.011, "O2": -0.002}, "spins along b": {"Rh": 0.056, "O1": 0.013, "O2": -0.002}}}, "structure": {"cell": {"a": 10.674, "b": 5.41, "c": 5.145, "beta": 111.67}, "sites": [["Sr", "4i", 0.2313, 0, 0.7111], ["Au", "2a", 0, 0, 0], ["Rh", "2d", 0, 0.5, 0.5], ["O", "4i", 0.3273, 0, 0.2266], ["O", "8j", 0.0773, 0.2467, 0.3068]], "relaxed_in": "r²SCAN", "starting_structure": "a calculated one from the Alexandria database"}, "ground_state": {"method": "r²SCAN", "program": "dft", "energy_above_hull_meV_per_atom": 60, "magnetic_order": "antiferromagnetic", "kind_of_order_is_decided_in_this_method": false}, "notes_on_the_results": {"notes": ["In the calculated order, spins are parallel out to 5.41 Å, and opposed in all of the Rh–Rh pairs at 5.98 Å and in all at 6.48 Å. The real crystal's pattern can be another.", "These values may be far off, even in sign, since it is an insulator whose Rh has 3 of one spin's d orbitals, and 1 of the other's, over 80% full. If its 4d or 5d ion has four d electrons, as its orbitals' occupations suggest, spin–orbit coupling may really cancel the moment.", "Spin–orbit coupling is added to the collinear state by second variation, and then self-consistently. In r²SCAN the spin moments within atomic spheres are Rh ±0.84, O1 ±0.38 μB. The magnetic atoms are taken to be those of Rh. Without spin–orbit coupling, and on a rough k-mesh, the gap is about 0.3 eV. With the coupling, the narrowest in the self-consistent runs is 0.28 eV.", "The easiest direction comes out as [−0.30 0 1]. Spins along b cost 1.25 meV per magnetic atom more, and along [0.59 0 1], the hardest, 6.64. The barrier between the first two is K = 1.45 MJ/m³.", "In meV per magnetic atom, the energy along b less that along [−0.30 0 1] is made of +1.28 from spin–orbit coupling in second variation, −0.03 from making it self-consistent and +0.00 from the dipolar fields between the atoms (without a sample's shape). Half the change in each element's spin–orbit energy is Sr −0.02, Au +0.31, Rh +0.93, O +0.00. That splits what two elements cause together equally between them, and would add up to the first part if second order were exact.", "Orbital moments are means over a site's atoms, projected on orthogonalised (Löwdin) atomic orbitals, in second variation, and positive where parallel to the atom's spin.", "The dipolar part is summed over the spin density of the run without spin–orbit coupling. It leaves out each atom's field on itself, taking an atom to be all the points that lie nearest to it.", "In its projected form, r²SCAN sees the spin density only along the direction that is being tested, so a tilt of the spins away from that direction has no exchange field. Symmetry lets the spins cant when they lie along some of these directions. The projected form leaves out the energy of that canting, which can exceed the whole anisotropy, and reverse its sign. Second variation in the multicollinear form, which includes canting but can also give an ion a false anisotropy, above all one of spin ½, would make the whole energy along b less that along [−0.30 0 1] −0.05 meV per magnetic atom, in place of +1.25, and b the easiest direction.", "The finest k-mesh has 600 points, with a smearing of 0.05 eV. The directions are compared by their free energies at that smearing. The PAW data and the cutoff, of 594 eV, are the defaults of the DFT code.", "The remaining notes are on the crystal's structure and ground state.", "The magnetic order is undecided, since the lowest states are too close to rank with confidence.", "The gap depends on the order: in r²SCAN and on the same k-points, another state, with a net moment of 2.0 μB per formula unit, has a gap that is 0.11 eV narrower.", "Without a U, the gap in r²SCAN of a compound with moments on an open d shell can be several times too narrow."]}, "run_times": {"this_property": ["r²SCAN single point (20 atoms, 75 k-points, spin-polarised): 7 s on 16 vCPUs (Intel Xeon).", "NumPy and SciPy, dipolar sum over the spin density: 4 s on 16 vCPUs (Intel Xeon).", "r²SCAN single point with force-theorem magnetic anisotropy, continued from the converged state (20 atoms, 75 k-points, 600-point k-mesh for the non-self-consistent bands, spin-polarised): 1.7 min on 16 vCPUs (Intel Xeon).", "r²SCAN+SOC single point, 4 runs (20 atoms, 600 k-points, non-collinear): 2.9 to 3.6 min each on 16 vCPUs (Intel Xeon), summing to 13 min.", "r²SCAN single point with force-theorem magnetic anisotropy (20 atoms, 75 k-points, 600-point k-mesh for the non-self-consistent bands, spin-polarised): 2.1 min on 16 vCPUs (Intel Xeon).", "Together these used 4.5 vCPU-hours."]}}